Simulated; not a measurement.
{"material": "amorphous Hf₀.₈Sr₀.₂O₁.₁N₀.₄₇ on GaN", "family": "amorphous insulators on GaN and silicon carbide", "design": {"channel": "GaN", "host": "Hf", "guest": "Sr", "share": 0.2, "nitrogen": 0.3}, "what": "one periodic stack of amorphous Hf₀.₈Sr₀.₂O₁.₁N₀.₄₇ and GaN(0001), with two interfaces", "formula": "Ga120Hf34Sr8H18N142O52", "method": "Quenched from the melt with the learned potential PET-MAD, and partly relaxed in r²SCAN with the channel's inner planes held. The barriers use this stack's line-up, HSE06 edges for the channel, and dielectric-dependent PBE0 edges for the vibrating glass. The channel is two mirrored halves, whose backs are capped with hydrogen and face each other across a gap.", "check_against_measurements": {"summary": "Barriers for holes were compared with 18 photoemission values from three groups, mostly of simple oxides on GaN. A change of insulator within one group's values was 0.63 eV off, against 1.03 eV for predicting no change, but among the metal oxides alone it was hardly better than predicting no change. Barriers for electrons failed the same check (1.6 eV off, no better than no change), and oxynitrides, the interface's own dipole and the other properties are unchecked.", "properties": {"barrier for holes": {"bar": "missed, with an error in a change of 0.63 eV, where 0.5 was allowed and predicting no change gives 1.03", "least_change_taken_as_resolved": "0.65 eV"}}, "failed": {"barrier for electrons": "an error in a change of 1.63 eV, against a bar of 0.50 and 1.60 for predicting no change"}}, "known_limit": "Against 12 measured cases on GaN and SiC, ten of this method's conduction edges were within about 0.8 eV, as often high as low. MgO's was about 3 eV too low, and that of an oxide of Al and Ti 1.5 eV too high. So a change in the barrier for electrons between insulators was no better than predicting none.", "caveats": ["By our own rule, a cell is partly crystallised if its cations' strongest Bragg peak is over half a perfect crystal's. Glassy ones have 0.15 to 0.4 of it, and some lie between.", "The hybrid's gaps of these glasses can miss those of real films by about 2 eV either way. Silica's is 9.9 eV against a measured 8.9 (Afanas'ev and Stesmans, 2000), and MgO's barriers on GaN are 2.3 eV for holes and 0.1 for electrons, against a measured 1.2 and 2.8 (Supardan and colleagues, 2019)."], "against_photoemission": "This very pair wasn't compared. In the check's HfO₂ on GaN, the barrier for holes is 0.31 eV above the median of 2 series of measurements (whose values span 1.3 eV). Nitrogen moves the valence edge, and this design may miss by another amount.", "quench_ps": 13.8, "partly_crystallised": false, "strongest_bragg_peak_of_the_cations": 0.322, "barriers_ev": {"electrons": 1.432, "holes": -0.18}, "r2scan_gap_at_one_k_point_ev": 1.731, "largest_force_left_ev_angstrom": 0.106, "structure_from_learned_potential": {"lattice_angstrom": [[9.567, 5.524, 0.0], [-9.567, 5.524, 0.0], [0.0, 0.0, 46.478]], "sites_fractional": [["Ga", 0.0165, 0.5116, 0.6054], ["Ga", 0.1631, 0.8376, 0.6015], ["Ga", 0.9894, 0.9938, 0.6054], ["Ga", 0.1653, 0.3306, 0.5942], ["Ga", 0.338, 0.6759, 0.6025], ["Ga", 0.3392, 0.1683, 0.6047], ["Ga", 0.4982, 0.498, 0.6026], ["Ga", 0.6671, 0.8309, 0.6025], ["Ga", 0.4989, 0.9994, 0.6027], ["Ga", 0.6678, 0.3305, 0.6063], ["Ga", 0.8305, 0.6593, 0.6069], ["Ga", 0.8373, 0.1705, 0.6051], ["N", 0.1722, 0.6749, 0.5886], ["N", 0.3341, 0.0025, 0.5892], ["N", 0.1655, 0.1618, 0.5911], ["N", 0.3319, 0.5023, 0.5897], ["N", 0.5047, 0.8367, 0.5887], ["N", 0.5018, 0.3327, 0.5897], ["N", 0.6661, 0.663, 0.5899], ["N", 0.8321, 0.003, 0.5899], ["N", 0.6694, 0.1666, 0.5908], ["N", 0.8393, 0.4974, 0.592], ["N", 0.9914, 0.8299, 0.59], ["N", 0.0016, 0.338, 0.5896], ["Ga", 0.1668, 0.6673, 0.5472], ["Ga", 0.3337, 0.0002, 0.5475], ["Ga", 0.1666, 0.1627, 0.5473], ["Ga", 0.3357, 0.5028, 0.5466], ["Ga", 0.5012, 0.8345, 0.5472], ["Ga", 0.5008, 0.3327, 0.548], ["Ga", 0.6678, 0.6665, 0.548], ["Ga", 0.8332, 0.0007, 0.548], ["Ga", 0.6671, 0.1671, 0.5484], ["Ga", 0.8339, 0.4999, 0.5492], ["Ga", 0.9976, 0.832, 0.5481], ["Ga", 0.9972, 0.3341, 0.5469], ["N", 0.0, 0.5, 0.534], ["N", 0.1667, 0.8333, 0.534], ["N", 0.0, 0.0, 0.534], ["N", 0.1667, 0.3333, 0.534], ["N", 0.3333, 0.6667, 0.534], ["N", 0.3333, 0.1667, 0.534], ["N", 0.5, 0.5, 0.534], ["N", 0.6667, 0.8333, 0.534], ["N", 0.5, 0.0, 0.534], ["N", 0.6667, 0.3333, 0.534], ["N", 0.8333, 0.6667, 0.534], ["N", 0.8333, 0.1667, 0.534], ["Ga", 0.0, 0.5, 0.4919], ["Ga", 0.1667, 0.8333, 0.4919], ["Ga", 0.0, 0.0, 0.4919], ["Ga", 0.1667, 0.3333, 0.4919], ["Ga", 0.3333, 0.6667, 0.4919], ["Ga", 0.3333, 0.1667, 0.4919], ["Ga", 0.5, 0.5, 0.4919], ["Ga", 0.6667, 0.8333, 0.4919], ["Ga", 0.5, 0.0, 0.4919], ["Ga", 0.6667, 0.3333, 0.4919], ["Ga", 0.8333, 0.6667, 0.4919], ["Ga", 0.8333, 0.1667, 0.4919], ["N", 0.1667, 0.6667, 0.4781], ["N", 0.3333, 1.0, 0.4781], ["N", 0.1667, 0.1667, 0.4781], ["N", 0.3333, 0.5, 0.4781], ["N", 0.5, 0.8333, 0.4781], ["N", 0.5, 0.3333, 0.4781], ["N", 0.6667, 0.6667, 0.4781], ["N", 0.8333, 1.0, 0.4781], ["N", 0.6667, 0.1667, 0.4781], ["N", 0.8333, 0.5, 0.4781], ["N", 0.0, 0.8333, 0.4781], ["N", 1.0, 0.3333, 0.4781], ["Ga", 0.1667, 0.6667, 0.436], ["Ga", 0.3333, 1.0, 0.436], ["Ga", 0.1667, 0.1667, 0.436], ["Ga", 0.3333, 0.5, 0.436], ["Ga", 0.5, 0.8333, 0.436], ["Ga", 0.5, 0.3333, 0.436], ["Ga", 0.6667, 0.6667, 0.436], ["Ga", 0.8333, 1.0, 0.436], ["Ga", 0.6667, 0.1667, 0.436], ["Ga", 0.8333, 0.5, 0.436], ["Ga", 0.0, 0.8333, 0.436], ["Ga", 1.0, 0.3333, 0.436], ["N", 0.0, 0.5, 0.4223], ["N", 0.1667, 0.8333, 0.4223], ["N", 0.0, 0.0, 0.4223], ["N", 0.1667, 0.3333, 0.4223], ["N", 0.3333, 0.6667, 0.4223], ["N", 0.3333, 0.1667, 0.4223], ["N", 0.5, 0.5, 0.4223], ["N", 0.6667, 0.8333, 0.4223], ["N", 0.5, 0.0, 0.4223], ["N", 0.6667, 0.3333, 0.4223], ["N", 0.8333, 0.6667, 0.4223], ["N", 0.8333, 0.1667, 0.4223], ["Ga", 0.0, 0.5, 0.3802], ["Ga", 0.1667, 0.8333, 0.3802], ["Ga", 0.0, 0.0, 0.3802], ["Ga", 0.1667, 0.3333, 0.3802], ["Ga", 0.3333, 0.6667, 0.3802], ["Ga", 0.3333, 0.1667, 0.3802], ["Ga", 0.5, 0.5, 0.3802], ["Ga", 0.6667, 0.8333, 0.3802], ["Ga", 0.5, 0.0, 0.3802], ["Ga", 0.6667, 0.3333, 0.3802], ["Ga", 0.8333, 0.6667, 0.3802], ["Ga", 0.8333, 0.1667, 0.3802], ["N", 0.1667, 0.6667, 0.3664], ["N", 0.3333, 1.0, 0.3664], ["N", 0.1667, 0.1667, 0.3664], ["N", 0.3333, 0.5, 0.3664], ["N", 0.5, 0.8333, 0.3664], ["N", 0.5, 0.3333, 0.3664], ["N", 0.6667, 0.6667, 0.3664], ["N", 0.8333, 1.0, 0.3664], ["N", 0.6667, 0.1667, 0.3664], ["N", 0.8333, 0.5, 0.3664], ["N", 0.0, 0.8333, 0.3664], ["N", 1.0, 0.3333, 0.3664], ["H", 0.3333, 1.0, 0.3444], ["H", 0.1667, 0.1667, 0.3444], ["H", 0.3333, 0.5, 0.3444], ["H", 0.5, 0.8333, 0.3444], ["H", 0.6667, 0.6667, 0.3444], ["H", 0.6667, 0.1667, 0.3444], ["H", 0.8333, 0.5, 0.3444], ["H", 0.0, 0.8333, 0.3444], ["H", 1.0, 0.3333, 0.3444], ["Ga", 0.9942, 0.4968, 0.9996], ["Ga", 0.1632, 0.8276, 0.0042], ["Ga", 0.9992, 0.0031, 0.0001], ["Ga", 0.1711, 0.3402, 0.9993], ["Ga", 0.3253, 0.665, 0.9993], ["Ga", 0.3285, 0.1628, 0.9982], ["Ga", 0.5005, 0.5086, 0.999], ["Ga", 0.6645, 0.8376, 0.9997], ["Ga", 0.4985, 0.0002, 0.0075], ["Ga", 0.6648, 0.3378, 0.0024], ["Ga", 0.8325, 0.6717, 0.9994], ["Ga", 0.8342, 0.1688, 0.9965], ["N", 0.16, 0.6604, 0.015], ["N", 0.331, 0.9998, 0.0147], ["N", 0.1667, 0.1687, 0.0132], ["N", 0.3345, 0.5052, 0.0142], ["N", 0.4933, 0.8309, 0.0142], ["N", 0.4935, 0.3334, 0.0129], ["N", 0.6666, 0.6717, 0.0142], ["N", 0.8342, 0.0049, 0.013], ["N", 0.6678, 0.1682, 0.0132], ["N", 0.8321, 0.5044, 0.014], ["N", 0.9996, 0.8377, 0.0141], ["N", 0.9979, 0.3326, 0.013], ["Ga", 0.166, 0.6645, 0.0565], ["Ga", 0.3321, 0.0009, 0.0572], ["Ga", 0.1667, 0.1673, 0.0554], ["Ga", 0.3337, 0.5004, 0.0558], ["Ga", 0.4991, 0.8306, 0.0566], ["Ga", 0.4982, 0.3337, 0.0554], ["Ga", 0.6666, 0.6668, 0.0557], ["Ga", 0.8338, 0.0011, 0.0554], ["Ga", 0.6695, 0.1684, 0.0565], ["Ga", 0.8344, 0.5018, 0.056], ["Ga", 0.9986, 0.8339, 0.0562], ["Ga", 1.0, 0.3331, 0.0552], ["N", 0.0, 0.5, 0.0696], ["N", 0.1667, 0.8333, 0.0696], ["N", 0.0, 0.0, 0.0696], ["N", 0.1667, 0.3333, 0.0696], ["N", 0.3333, 0.6667, 0.0696], ["N", 0.3333, 0.1667, 0.0696], ["N", 0.5, 0.5, 0.0696], ["N", 0.6667, 0.8333, 0.0696], ["N", 0.5, 0.0, 0.0696], ["N", 0.6667, 0.3333, 0.0696], ["N", 0.8333, 0.6667, 0.0696], ["N", 0.8333, 0.1667, 0.0696], ["Ga", 0.0, 0.5, 0.1118], ["Ga", 0.1667, 0.8333, 0.1118], ["Ga", 0.0, 0.0, 0.1118], ["Ga", 0.1667, 0.3333, 0.1118], ["Ga", 0.3333, 0.6667, 0.1118], ["Ga", 0.3333, 0.1667, 0.1118], ["Ga", 0.5, 0.5, 0.1118], ["Ga", 0.6667, 0.8333, 0.1118], ["Ga", 0.5, 0.0, 0.1118], ["Ga", 0.6667, 0.3333, 0.1118], ["Ga", 0.8333, 0.6667, 0.1118], ["Ga", 0.8333, 0.1667, 0.1118], ["N", 0.1667, 0.6667, 0.1255], ["N", 0.3333, 1.0, 0.1255], ["N", 0.1667, 0.1667, 0.1255], ["N", 0.3333, 0.5, 0.1255], ["N", 0.5, 0.8333, 0.1255], ["N", 0.5, 0.3333, 0.1255], ["N", 0.6667, 0.6667, 0.1255], ["N", 0.8333, 1.0, 0.1255], ["N", 0.6667, 0.1667, 0.1255], ["N", 0.8333, 0.5, 0.1255], ["N", 0.0, 0.8333, 0.1255], ["N", 1.0, 0.3333, 0.1255], ["Ga", 0.1667, 0.6667, 0.1676], ["Ga", 0.3333, 1.0, 0.1676], ["Ga", 0.1667, 0.1667, 0.1676], ["Ga", 0.3333, 0.5, 0.1676], ["Ga", 0.5, 0.8333, 0.1676], ["Ga", 0.5, 0.3333, 0.1676], ["Ga", 0.6667, 0.6667, 0.1676], ["Ga", 0.8333, 1.0, 0.1676], ["Ga", 0.6667, 0.1667, 0.1676], ["Ga", 0.8333, 0.5, 0.1676], ["Ga", 0.0, 0.8333, 0.1676], ["Ga", 1.0, 0.3333, 0.1676], ["N", 0.0, 0.5, 0.1814], ["N", 0.1667, 0.8333, 0.1814], ["N", 0.0, 0.0, 0.1814], ["N", 0.1667, 0.3333, 0.1814], ["N", 0.3333, 0.6667, 0.1814], ["N", 0.3333, 0.1667, 0.1814], ["N", 0.5, 0.5, 0.1814], ["N", 0.6667, 0.8333, 0.1814], ["N", 0.5, 0.0, 0.1814], ["N", 0.6667, 0.3333, 0.1814], ["N", 0.8333, 0.6667, 0.1814], ["N", 0.8333, 0.1667, 0.1814], ["Ga", 0.0, 0.5, 0.2235], ["Ga", 0.1667, 0.8333, 0.2235], ["Ga", 0.0, 0.0, 0.2235], ["Ga", 0.1667, 0.3333, 0.2235], ["Ga", 0.3333, 0.6667, 0.2235], ["Ga", 0.3333, 0.1667, 0.2235], ["Ga", 0.5, 0.5, 0.2235], ["Ga", 0.6667, 0.8333, 0.2235], ["Ga", 0.5, 0.0, 0.2235], ["Ga", 0.6667, 0.3333, 0.2235], ["Ga", 0.8333, 0.6667, 0.2235], ["Ga", 0.8333, 0.1667, 0.2235], ["N", 0.1667, 0.6667, 0.2373], ["N", 0.3333, 1.0, 0.2373], ["N", 0.1667, 0.1667, 0.2373], ["N", 0.3333, 0.5, 0.2373], ["N", 0.5, 0.8333, 0.2373], ["N", 0.5, 0.3333, 0.2373], ["N", 0.6667, 0.6667, 0.2373], ["N", 0.8333, 1.0, 0.2373], ["N", 0.6667, 0.1667, 0.2373], ["N", 0.8333, 0.5, 0.2373], ["N", 0.0, 0.8333, 0.2373], ["N", 1.0, 0.3333, 0.2373], ["H", 0.3333, 1.0, 0.2592], ["H", 0.1667, 0.1667, 0.2592], ["H", 0.3333, 0.5, 0.2592], ["H", 0.5, 0.8333, 0.2592], ["H", 0.6667, 0.6667, 0.2592], ["H", 0.6667, 0.1667, 0.2592], ["H", 0.8333, 0.5, 0.2592], ["H", 0.0, 0.8333, 0.2592], ["H", 1.0, 0.3333, 0.2592], ["O", 0.2977, 0.6553, 0.8172], ["Sr", 0.9426, 0.0691, 0.8688], ["Hf", 0.5005, 0.1522, 0.6722], ["Hf", 0.1562, 0.9576, 0.9417], ["Hf", 0.8256, 0.7197, 0.7709], ["O", 0.8375, 0.7023, 0.9605], ["N", 0.3294, 0.1344, 0.9565], ["O", 0.8638, 0.6399, 0.8061], ["O", 0.009, 0.7595, 0.7558], ["O", 0.7905, 0.8029, 0.8453], ["O", 0.4997, 0.6939, 0.9105], ["O", 0.1261, 0.5072, 0.7561], ["O", 0.1995, 0.078, 0.8016], ["O", 0.0015, 0.4717, 0.8442], ["O", 0.1583, 0.8113, 0.9644], ["Hf", 0.7174, 0.8728, 0.8111], ["O", 0.152, 0.8456, 0.641], ["N", 0.1381, 0.1775, 0.6883], ["Hf", 0.4829, 0.3253, 0.9425], ["O", 0.5948, 0.9574, 0.797], ["Sr", 0.8888, 0.4335, 0.6732], ["N", 0.41, 0.7711, 0.6951], ["O", 0.6108, 0.3607, 0.7962], ["Hf", 0.7949, 0.3341, 0.9327], ["Hf", 0.6116, 0.4705, 0.6646], ["O", 0.4597, 0.4651, 0.6418], ["O", 0.9927, 0.8587, 0.6942], ["N", 0.7777, 0.2814, 0.7624], ["N", 0.1216, 0.6627, 0.7017], ["Hf", 0.0328, 0.2019, 0.9392], ["Hf", 0.1504, 0.0177, 0.666], ["O", 0.9213, 0.499, 0.9056], ["O", 0.6835, 0.2126, 0.8425], ["Hf", 0.2982, 0.9972, 0.7749], ["O", 0.0827, 0.2588, 0.9002], ["N", 0.2318, 0.6101, 0.9041], ["Hf", 0.5129, 0.5555, 0.7275], ["N", 0.635, 0.6696, 0.7945], ["Hf", 0.6879, 0.7099, 0.9395], ["O", 0.3126, 0.4501, 0.7134], ["Hf", 0.2242, 0.2355, 0.7287], ["N", 0.1882, 0.3565, 0.9589], ["Hf", 0.6995, 0.9976, 0.9289], ["N", 0.8394, 0.1815, 0.9544], ["O", 0.113, 0.8105, 0.9113], ["Sr", 0.3445, 0.4996, 0.7906], ["Hf", 0.6012, 0.3365, 0.745], ["O", 0.4824, 0.9851, 0.6429], ["Hf", 0.4107, 0.8574, 0.8239], ["O", 0.6333, 0.6385, 0.6922], ["Hf", 0.4008, 0.797, 0.8896], ["O", 0.6666, 0.8219, 0.6424], ["O", 0.9705, 0.4881, 0.9593], ["Hf", 0.1085, 0.6417, 0.9318], ["O", 0.6591, 0.3391, 0.9627], ["O", 0.4604, 0.6763, 0.7483], ["O", 0.1608, 0.3014, 0.8186], ["O", 0.0849, 0.5451, 0.6436], ["Hf", 0.5561, 0.1262, 0.8812], ["O", 0.2885, 0.6504, 0.9599], ["O", 0.1049, 0.9844, 0.8623], ["N", 0.5556, 0.3273, 0.7016], ["Hf", 0.9675, 0.3229, 0.7451], ["Hf", 0.9336, 0.1272, 0.6769], ["O", 0.4244, 0.3638, 0.751], ["Hf", 0.8387, 0.3784, 0.8672], ["O", 0.8767, 0.0732, 0.8202], ["N", 0.9673, 0.9831, 0.646], ["O", 0.4408, 0.0657, 0.8099], ["O", 0.6961, 0.5561, 0.7443], ["Hf", 0.2369, 0.7542, 0.6654], ["N", 0.7664, 0.1993, 0.8969], ["Hf", 0.6628, 0.5338, 0.8193], ["O", 0.4962, 0.1335, 0.7589], ["Hf", 0.1304, 0.8372, 0.7213], ["O", 0.4355, 0.2144, 0.8607], ["N", 0.5094, 0.5225, 0.9579], ["N", 0.5324, 0.8162, 0.8543], ["O", 0.3336, 0.1479, 0.6447], ["Sr", 0.0732, 0.6208, 0.7963], ["Hf", 0.6451, 0.7429, 0.8762], ["Sr", 0.5701, 0.9632, 0.7397], ["O", 0.215, 0.0506, 0.7405], ["O", 0.7658, 0.9503, 0.6909], ["Hf", 0.274, 0.0369, 0.8414], ["O", 0.882, 0.2062, 0.6441], ["Hf", 0.8142, 0.801, 0.6691], ["O", 0.5172, 0.5282, 0.8496], ["Sr", 0.2625, 0.4618, 0.6642], ["O", 0.8691, 0.9155, 0.7798], ["N", 0.7764, 0.8959, 0.9057], ["Sr", 0.9612, 0.7353, 0.8679], ["Hf", 0.2768, 0.6664, 0.7295], ["O", 0.9469, 0.288, 0.703], ["O", 0.6039, 0.0712, 0.692], ["N", 0.6564, 0.8578, 0.9604], ["Hf", 0.5647, 0.893, 0.6688], ["O", 0.026, 0.0212, 0.9573], ["N", 0.7955, 0.6304, 0.6475], ["Hf", 0.0505, 0.1317, 0.7961], ["O", 0.7368, 0.4826, 0.8569], ["O", 0.393, 0.3878, 0.9092], ["Hf", 0.539, 0.4086, 0.8805], ["O", 0.5113, 0.9698, 0.9141], ["Sr", 0.199, 0.45, 0.8594], ["Hf", 0.6433, 0.193, 0.7987], ["O", 0.6799, 0.6032, 0.9008], ["N", 0.2905, 0.8345, 0.7507], ["O", 0.2827, 0.9611, 0.6884], ["N", 0.5955, 0.2959, 0.909], ["O", 0.3629, 0.7006, 0.6417], ["N", 0.0728, 0.2207, 0.7561], ["Hf", 0.3345, 0.5258, 0.9343], ["N", 0.3709, 0.9359, 0.8636], ["O", 0.2174, 0.8576, 0.8134], ["N", 0.6418, 0.3129, 0.6465]]}, "structure_after_r2scan": {"lattice_angstrom": [[9.567, 5.524, 0.0], [-9.567, 5.524, 0.0], [0.0, 0.0, 46.478]], "sites_fractional": [["Ga", 0.0162, 0.5099, 0.6055], ["Ga", 0.1636, 0.8361, 0.6017], ["Ga", 0.9899, 0.9922, 0.6059], ["Ga", 0.1656, 0.3299, 0.5945], ["Ga", 0.3378, 0.6742, 0.6026], ["Ga", 0.3398, 0.1672, 0.6047], ["Ga", 0.4986, 0.4967, 0.6027], ["Ga", 0.6675, 0.8295, 0.6029], ["Ga", 0.4995, 0.998, 0.6031], ["Ga", 0.6679, 0.3293, 0.6066], ["Ga", 0.8306, 0.658, 0.6071], ["Ga", 0.8378, 0.169, 0.6052], ["N", 0.1725, 0.6737, 0.5886], ["N", 0.3349, 0.0013, 0.5892], ["N", 0.1661, 0.1612, 0.591], ["N", 0.3327, 0.5013, 0.5895], ["N", 0.5052, 0.8355, 0.5888], ["N", 0.502, 0.3318, 0.5897], ["N", 0.6663, 0.662, 0.5899], ["N", 0.8326, 0.0017, 0.59], ["N", 0.6696, 0.1652, 0.5909], ["N", 0.8395, 0.4964, 0.5919], ["N", 0.9921, 0.8289, 0.59], ["N", 0.0016, 0.3366, 0.5895], ["Ga", 0.1668, 0.6674, 0.5475], ["Ga", 0.3339, 0.0001, 0.5478], ["Ga", 0.1665, 0.1626, 0.5476], ["Ga", 0.3356, 0.5026, 0.5469], ["Ga", 0.5014, 0.8346, 0.5475], ["Ga", 0.5008, 0.3327, 0.5482], ["Ga", 0.6678, 0.6665, 0.5482], ["Ga", 0.8332, 0.0005, 0.5483], ["Ga", 0.6671, 0.167, 0.5487], ["Ga", 0.8339, 0.4998, 0.5494], ["Ga", 0.9975, 0.8318, 0.5484], ["Ga", 0.9972, 0.3341, 0.5472], ["N", 0.0, 0.5, 0.534], ["N", 0.1667, 0.8333, 0.534], ["N", 0.0, 0.0, 0.534], ["N", 0.1667, 0.3333, 0.534], ["N", 0.3333, 0.6667, 0.534], ["N", 0.3333, 0.1667, 0.534], ["N", 0.5, 0.5, 0.534], ["N", 0.6667, 0.8333, 0.534], ["N", 0.5, 0.0, 0.534], ["N", 0.6667, 0.3333, 0.534], ["N", 0.8333, 0.6667, 0.534], ["N", 0.8333, 0.1667, 0.534], ["Ga", 0.0, 0.5, 0.4919], ["Ga", 0.1667, 0.8333, 0.4919], ["Ga", 0.0, 0.0, 0.4919], ["Ga", 0.1667, 0.3333, 0.4919], ["Ga", 0.3333, 0.6667, 0.4919], ["Ga", 0.3333, 0.1667, 0.4919], ["Ga", 0.5, 0.5, 0.4919], ["Ga", 0.6667, 0.8333, 0.4919], ["Ga", 0.5, 0.0, 0.4919], ["Ga", 0.6667, 0.3333, 0.4919], ["Ga", 0.8333, 0.6667, 0.4919], ["Ga", 0.8333, 0.1667, 0.4919], ["N", 0.1667, 0.6667, 0.4781], ["N", 0.3333, 1.0, 0.4781], ["N", 0.1667, 0.1667, 0.4781], ["N", 0.3333, 0.5, 0.4781], ["N", 0.5, 0.8333, 0.4781], ["N", 0.5, 0.3333, 0.4781], ["N", 0.6667, 0.6667, 0.4781], ["N", 0.8333, 1.0, 0.4781], ["N", 0.6667, 0.1667, 0.4781], ["N", 0.8333, 0.5, 0.4781], ["N", 0.0, 0.8333, 0.4781], ["N", 1.0, 0.3333, 0.4781], ["Ga", 0.1667, 0.6667, 0.436], ["Ga", 0.3333, 1.0, 0.436], ["Ga", 0.1667, 0.1667, 0.436], ["Ga", 0.3333, 0.5, 0.436], ["Ga", 0.5, 0.8333, 0.436], ["Ga", 0.5, 0.3333, 0.436], ["Ga", 0.6667, 0.6667, 0.436], ["Ga", 0.8333, 1.0, 0.436], ["Ga", 0.6667, 0.1667, 0.436], ["Ga", 0.8333, 0.5, 0.436], ["Ga", 0.0, 0.8333, 0.436], ["Ga", 1.0, 0.3333, 0.436], ["N", 0.0, 0.5, 0.4223], ["N", 0.1667, 0.8333, 0.4223], ["N", 0.0, 0.0, 0.4223], ["N", 0.1667, 0.3333, 0.4223], ["N", 0.3333, 0.6667, 0.4223], ["N", 0.3333, 0.1667, 0.4223], ["N", 0.5, 0.5, 0.4223], ["N", 0.6667, 0.8333, 0.4223], ["N", 0.5, 0.0, 0.4223], ["N", 0.6667, 0.3333, 0.4223], ["N", 0.8333, 0.6667, 0.4223], ["N", 0.8333, 0.1667, 0.4223], ["Ga", 0.0, 0.5, 0.3802], ["Ga", 0.1667, 0.8333, 0.3802], ["Ga", 0.0, 0.0, 0.3802], ["Ga", 0.1667, 0.3333, 0.3802], ["Ga", 0.3333, 0.6667, 0.3802], ["Ga", 0.3333, 0.1667, 0.3802], ["Ga", 0.5, 0.5, 0.3802], ["Ga", 0.6667, 0.8333, 0.3802], ["Ga", 0.5, 0.0, 0.3802], ["Ga", 0.6667, 0.3333, 0.3802], ["Ga", 0.8333, 0.6667, 0.3802], ["Ga", 0.8333, 0.1667, 0.3802], ["N", 0.1667, 0.6667, 0.3664], ["N", 0.3333, 1.0, 0.3664], ["N", 0.1667, 0.1667, 0.3664], ["N", 0.3333, 0.5, 0.3664], ["N", 0.5, 0.8333, 0.3664], ["N", 0.5, 0.3333, 0.3664], ["N", 0.6667, 0.6667, 0.3664], ["N", 0.8333, 1.0, 0.3664], ["N", 0.6667, 0.1667, 0.3664], ["N", 0.8333, 0.5, 0.3664], ["N", 0.0, 0.8333, 0.3664], ["N", 1.0, 0.3333, 0.3664], ["H", 0.3333, 1.0, 0.3444], ["H", 0.1667, 0.1667, 0.3444], ["H", 0.3333, 0.5, 0.3444], ["H", 0.5, 0.8333, 0.3444], ["H", 0.6667, 0.6667, 0.3444], ["H", 0.6667, 0.1667, 0.3444], ["H", 0.8333, 0.5, 0.3444], ["H", 0.0, 0.8333, 0.3444], ["H", 1.0, 0.3333, 0.3444], ["Ga", 0.9949, 0.4957, 0.9995], ["Ga", 0.1641, 0.8268, 0.004], ["Ga", 0.0003, 0.0013, 0.9998], ["Ga", 0.1718, 0.3391, 0.9991], ["Ga", 0.3258, 0.6634, 0.9989], ["Ga", 0.3285, 0.1612, 0.9979], ["Ga", 0.5017, 0.5079, 0.9986], ["Ga", 0.6659, 0.8369, 0.9992], ["Ga", 0.4994, 0.9995, 0.0068], ["Ga", 0.6659, 0.3367, 0.0023], ["Ga", 0.8338, 0.6706, 0.9992], ["Ga", 0.8362, 0.1679, 0.9963], ["N", 0.161, 0.6597, 0.0149], ["N", 0.3319, 0.9989, 0.0146], ["N", 0.1672, 0.1674, 0.0133], ["N", 0.3354, 0.5044, 0.0141], ["N", 0.4939, 0.83, 0.014], ["N", 0.4944, 0.3323, 0.0129], ["N", 0.668, 0.6709, 0.0142], ["N", 0.8356, 0.0039, 0.0131], ["N", 0.6689, 0.1672, 0.0133], ["N", 0.8331, 0.5035, 0.014], ["N", 0.0006, 0.8365, 0.0142], ["N", 0.9992, 0.3322, 0.0132], ["Ga", 0.166, 0.6643, 0.0563], ["Ga", 0.3323, 0.0009, 0.0569], ["Ga", 0.1667, 0.1671, 0.0552], ["Ga", 0.3337, 0.5003, 0.0555], ["Ga", 0.499, 0.8305, 0.0563], ["Ga", 0.498, 0.3336, 0.0552], ["Ga", 0.6666, 0.6668, 0.0555], ["Ga", 0.8341, 0.0011, 0.0551], ["Ga", 0.6695, 0.1681, 0.0562], ["Ga", 0.8345, 0.5019, 0.0558], ["Ga", 0.9986, 0.8339, 0.056], ["Ga", 0.0001, 0.333, 0.055], ["N", 0.0, 0.5, 0.0696], ["N", 0.1667, 0.8333, 0.0696], ["N", 0.0, 0.0, 0.0696], ["N", 0.1667, 0.3333, 0.0696], ["N", 0.3333, 0.6667, 0.0696], ["N", 0.3333, 0.1667, 0.0696], ["N", 0.5, 0.5, 0.0696], ["N", 0.6667, 0.8333, 0.0696], ["N", 0.5, 0.0, 0.0696], ["N", 0.6667, 0.3333, 0.0696], ["N", 0.8333, 0.6667, 0.0696], ["N", 0.8333, 0.1667, 0.0696], ["Ga", 0.0, 0.5, 0.1118], ["Ga", 0.1667, 0.8333, 0.1118], ["Ga", 0.0, 0.0, 0.1118], ["Ga", 0.1667, 0.3333, 0.1118], ["Ga", 0.3333, 0.6667, 0.1118], ["Ga", 0.3333, 0.1667, 0.1118], ["Ga", 0.5, 0.5, 0.1118], ["Ga", 0.6667, 0.8333, 0.1118], ["Ga", 0.5, 0.0, 0.1118], ["Ga", 0.6667, 0.3333, 0.1118], ["Ga", 0.8333, 0.6667, 0.1118], ["Ga", 0.8333, 0.1667, 0.1118], ["N", 0.1667, 0.6667, 0.1255], ["N", 0.3333, 1.0, 0.1255], ["N", 0.1667, 0.1667, 0.1255], ["N", 0.3333, 0.5, 0.1255], ["N", 0.5, 0.8333, 0.1255], ["N", 0.5, 0.3333, 0.1255], ["N", 0.6667, 0.6667, 0.1255], ["N", 0.8333, 1.0, 0.1255], ["N", 0.6667, 0.1667, 0.1255], ["N", 0.8333, 0.5, 0.1255], ["N", 0.0, 0.8333, 0.1255], ["N", 1.0, 0.3333, 0.1255], ["Ga", 0.1667, 0.6667, 0.1676], ["Ga", 0.3333, 1.0, 0.1676], ["Ga", 0.1667, 0.1667, 0.1676], ["Ga", 0.3333, 0.5, 0.1676], ["Ga", 0.5, 0.8333, 0.1676], ["Ga", 0.5, 0.3333, 0.1676], ["Ga", 0.6667, 0.6667, 0.1676], ["Ga", 0.8333, 1.0, 0.1676], ["Ga", 0.6667, 0.1667, 0.1676], ["Ga", 0.8333, 0.5, 0.1676], ["Ga", 0.0, 0.8333, 0.1676], ["Ga", 1.0, 0.3333, 0.1676], ["N", 0.0, 0.5, 0.1814], ["N", 0.1667, 0.8333, 0.1814], ["N", 0.0, 0.0, 0.1814], ["N", 0.1667, 0.3333, 0.1814], ["N", 0.3333, 0.6667, 0.1814], ["N", 0.3333, 0.1667, 0.1814], ["N", 0.5, 0.5, 0.1814], ["N", 0.6667, 0.8333, 0.1814], ["N", 0.5, 0.0, 0.1814], ["N", 0.6667, 0.3333, 0.1814], ["N", 0.8333, 0.6667, 0.1814], ["N", 0.8333, 0.1667, 0.1814], ["Ga", 0.0, 0.5, 0.2235], ["Ga", 0.1667, 0.8333, 0.2235], ["Ga", 0.0, 0.0, 0.2235], ["Ga", 0.1667, 0.3333, 0.2235], ["Ga", 0.3333, 0.6667, 0.2235], ["Ga", 0.3333, 0.1667, 0.2235], ["Ga", 0.5, 0.5, 0.2235], ["Ga", 0.6667, 0.8333, 0.2235], ["Ga", 0.5, 0.0, 0.2235], ["Ga", 0.6667, 0.3333, 0.2235], ["Ga", 0.8333, 0.6667, 0.2235], ["Ga", 0.8333, 0.1667, 0.2235], ["N", 0.1667, 0.6667, 0.2373], ["N", 0.3333, 1.0, 0.2373], ["N", 0.1667, 0.1667, 0.2373], ["N", 0.3333, 0.5, 0.2373], ["N", 0.5, 0.8333, 0.2373], ["N", 0.5, 0.3333, 0.2373], ["N", 0.6667, 0.6667, 0.2373], ["N", 0.8333, 1.0, 0.2373], ["N", 0.6667, 0.1667, 0.2373], ["N", 0.8333, 0.5, 0.2373], ["N", 0.0, 0.8333, 0.2373], ["N", 1.0, 0.3333, 0.2373], ["H", 0.3333, 1.0, 0.2592], ["H", 0.1667, 0.1667, 0.2592], ["H", 0.3333, 0.5, 0.2592], ["H", 0.5, 0.8333, 0.2592], ["H", 0.6667, 0.6667, 0.2592], ["H", 0.6667, 0.1667, 0.2592], ["H", 0.8333, 0.5, 0.2592], ["H", 0.0, 0.8333, 0.2592], ["H", 1.0, 0.3333, 0.2592], ["O", 0.2998, 0.6492, 0.8175], ["Sr", 0.9455, 0.0652, 0.8686], ["Hf", 0.5029, 0.1493, 0.6727], ["Hf", 0.1574, 0.9532, 0.9409], ["Hf", 0.8311, 0.7155, 0.7712], ["O", 0.8392, 0.6997, 0.9605], ["N", 0.3301, 0.1304, 0.9565], ["O", 0.8673, 0.6352, 0.8065], ["O", 0.0167, 0.7588, 0.7565], ["O", 0.7926, 0.8012, 0.8454], ["O", 0.5017, 0.6908, 0.9108], ["O", 0.1319, 0.5039, 0.7561], ["O", 0.2002, 0.0711, 0.802], ["O", 0.0022, 0.4613, 0.8438], ["O", 0.1596, 0.811, 0.9644], ["Hf", 0.7228, 0.8701, 0.8106], ["O", 0.1538, 0.8438, 0.6409], ["N", 0.1402, 0.1747, 0.6884], ["Hf", 0.4848, 0.3216, 0.9425], ["O", 0.5981, 0.9523, 0.7973], ["Sr", 0.8916, 0.4332, 0.6741], ["N", 0.413, 0.7682, 0.6947], ["O", 0.6156, 0.3555, 0.7962], ["Hf", 0.7953, 0.33, 0.9326], ["Hf", 0.612, 0.4677, 0.6648], ["O", 0.4606, 0.4627, 0.6417], ["O", 0.9951, 0.8539, 0.6943], ["N", 0.7825, 0.2784, 0.7623], ["N", 0.1267, 0.6613, 0.7018], ["Hf", 0.0348, 0.1968, 0.9394], ["Hf", 0.1537, 0.0165, 0.6663], ["O", 0.9236, 0.492, 0.9053], ["O", 0.6847, 0.206, 0.8428], ["Hf", 0.302, 0.9931, 0.7753], ["O", 0.0874, 0.2545, 0.9007], ["N", 0.2316, 0.602, 0.9041], ["Hf", 0.5192, 0.5511, 0.7282], ["N", 0.64, 0.6638, 0.794], ["Hf", 0.6891, 0.7066, 0.9392], ["O", 0.3207, 0.4449, 0.7134], ["Hf", 0.2288, 0.232, 0.7289], ["N", 0.1901, 0.352, 0.959], ["Hf", 0.7018, 0.9943, 0.9282], ["N", 0.8429, 0.1782, 0.9545], ["O", 0.1157, 0.8035, 0.9114], ["Sr", 0.3504, 0.4967, 0.7909], ["Hf", 0.6074, 0.3319, 0.7454], ["O", 0.4844, 0.9824, 0.643], ["Hf", 0.4128, 0.8522, 0.8241], ["O", 0.638, 0.6358, 0.6927], ["Hf", 0.4006, 0.7914, 0.8898], ["O", 0.6691, 0.8196, 0.6424], ["O", 0.9701, 0.4848, 0.9597], ["Hf", 0.1088, 0.6347, 0.9317], ["O", 0.6595, 0.3344, 0.9629], ["O", 0.4664, 0.6745, 0.7478], ["O", 0.1643, 0.297, 0.8181], ["O", 0.0841, 0.5412, 0.6433], ["Hf", 0.5573, 0.1209, 0.8815], ["O", 0.2877, 0.6444, 0.9598], ["O", 0.108, 0.9799, 0.8635], ["N", 0.5595, 0.3246, 0.7017], ["Hf", 0.9726, 0.32, 0.7451], ["Hf", 0.9356, 0.1252, 0.6772], ["O", 0.4299, 0.3598, 0.7517], ["Hf", 0.8405, 0.3717, 0.8668], ["O", 0.8804, 0.0699, 0.8201], ["N", 0.9697, 0.9807, 0.6463], ["O", 0.4429, 0.0605, 0.8103], ["O", 0.7043, 0.5514, 0.7443], ["Hf", 0.2414, 0.7546, 0.6656], ["N", 0.7682, 0.1928, 0.8973], ["Hf", 0.6655, 0.5275, 0.8191], ["O", 0.502, 0.1291, 0.7596], ["Hf", 0.1333, 0.8354, 0.7216], ["O", 0.4368, 0.2086, 0.8611], ["N", 0.5109, 0.5192, 0.9578], ["N", 0.5303, 0.8081, 0.8548], ["O", 0.3345, 0.1458, 0.6445], ["Sr", 0.0766, 0.6153, 0.7965], ["Hf", 0.6456, 0.7375, 0.8759], ["Sr", 0.576, 0.9611, 0.7397], ["O", 0.2213, 0.0482, 0.7404], ["O", 0.7695, 0.9473, 0.6913], ["Hf", 0.2758, 0.0315, 0.8418], ["O", 0.884, 0.2023, 0.644], ["Hf", 0.8173, 0.7978, 0.6697], ["O", 0.5194, 0.5223, 0.8493], ["Sr", 0.2658, 0.463, 0.6653], ["O", 0.8736, 0.9115, 0.7798], ["N", 0.7792, 0.8909, 0.9058], ["Sr", 0.9617, 0.7294, 0.8677], ["Hf", 0.2822, 0.6652, 0.7298], ["O", 0.9536, 0.288, 0.703], ["O", 0.6092, 0.0707, 0.6918], ["N", 0.6577, 0.8548, 0.9601], ["Hf", 0.569, 0.8914, 0.6691], ["O", 0.0286, 0.0176, 0.9579], ["N", 0.7956, 0.6277, 0.6473], ["Hf", 0.0535, 0.1263, 0.796], ["O", 0.7393, 0.4768, 0.857], ["O", 0.395, 0.3838, 0.9091], ["Hf", 0.5406, 0.4036, 0.8803], ["O", 0.5124, 0.965, 0.914], ["Sr", 0.2058, 0.4485, 0.8586], ["Hf", 0.6454, 0.1853, 0.7988], ["O", 0.6804, 0.599, 0.9006], ["N", 0.2964, 0.8325, 0.7509], ["O", 0.2863, 0.9584, 0.6883], ["N", 0.5959, 0.2906, 0.9093], ["O", 0.3634, 0.6972, 0.6415], ["N", 0.0752, 0.2148, 0.7558], ["Hf", 0.3345, 0.5201, 0.9334], ["N", 0.3718, 0.9305, 0.8638], ["O", 0.2195, 0.8517, 0.8139], ["N", 0.6431, 0.3113, 0.6466]]}, "definitions": "The barrier for holes is the channel's valence edge less the insulator's, and that for electrons is the insulator's conduction edge less the channel's. By our own rule, the glass's valence edge passes over one filled level for every 20 anions, which in oxides usually puts it 0.2 to 0.7 eV under the highest, and with nitrogen can put it further. Its conduction edge passes over up to as many empty levels that are spread over fewer than ten atoms.", "run_times": ["r²SCAN and HSE06 on the channel's crystal (4 atoms): 11 s on 16 vCPUs (Intel Xeon).", "melt, quench and vibrations of the glass with PET-MAD, 6 runs (103 atoms): 1,780 to 2,377 s each on 4 vCPUs (AMD EPYC).", "r²SCAN relaxation of the glass in the DFT code, 6 runs (103 atoms): 278 to 974 s each on 16 vCPUs (AMD EPYC, Intel Xeon).", "levels of the glass in the DFT code, once with HSE06 and twice with dielectric-dependent PBE0, 6 runs (103 atoms): 514 to 1,529 s each on 16 vCPUs (AMD EPYC, Intel Xeon).", "melt and quench of the insulator on the channel with PET-MAD, 10 runs (284 atoms): 1,105 to 1,804 s each on 16 vCPUs (AMD EPYC, Intel Xeon).", "r²SCAN relaxation of the stack in the DFT code, 10 runs (374 atoms): 519 to 930 s each on 16 vCPUs (AMD EPYC, Intel Xeon)."]}